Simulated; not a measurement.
{"formula": "Y2WO6", "space_group": "P2_12_12_1", "property": "effective masses", "method": {"name": "r²SCAN without spin–orbit coupling or phonons, as the bare bands' conductivity masses, averaged over each edge's carriers at 300 K", "program": "The DFT code and BoltzTraP2 26.3.1"}, "notes": ["A carrier's mass is the harmonic mean over directions.", "The distance to the next band is the least at one k-point, among the states within 0.1 eV of the edge.", "Spin–orbit coupling on its heavy atoms can change the masses markedly.", "Coordinates of k are in the reciprocal axes of the conventional cell.", "The remaining notes are on the crystal's structure and ground state.", "A real form can lie above another if it is made at high pressure or temperature. DFT can also misrank two forms, as r²SCAN puts rutile above anatase, and hcp Co above bcc.", "In a wide-gap oxide of Ti, V, Nb, Ta, Mo or W, the gap in r²SCAN is typically 0 to 15% below the measured edge of absorption, by our tests."], "caution": "Some of these results are doubtful; see the notes after them.", "structure": {"cell": {"a": 5.22, "b": 9.049, "c": 9.905}, "sites": [["Y", "4a", 0.0196, 0.103, 0.4656], ["Y", "4a", 0.0369, 0.2195, 0.8719], ["W", "4a", 0.0392, 0.495, 0.3471], ["O", "4a", 0.0827, 0.8439, 0.0307], ["O", "4a", 0.1749, 0.9528, 0.2965], ["O", "4a", 0.1831, 0.6374, 0.8194], ["O", "4a", 0.1932, 0.6392, 0.2365], ["O", "4a", 0.2307, 0.1129, 0.0679], ["O", "4a", 0.2525, 0.4102, 0.9936]], "relaxed_in": "r²SCAN", "starting_structure": "a measured one from the Crystallography Open Database"}, "values": {"electron_mass_mₑ": 11, "electron_masses_by_direction_mₑ": {"along a": 5.0, "along b": 25, "along c": 26}, "electron_density_of_states_mass_mₑ": 11, "effective_density_of_conduction_states_at_300_K_per_cm3": 9.1e+20, "conduction_bottom_at": "zone-boundary point k = (0, 0.5, 0.5)", "distance_to_the_next_conduction_band_eV": 0.0, "hole_mass_mₑ": 15, "hole_masses_by_direction_mₑ": {"along a": 10, "along c": 19, "along b": 19}, "hole_density_of_states_mass_mₑ": 19, "effective_density_of_valence_states_at_300_K_per_cm3": 2.1e+21, "valence_top_at": "zone-boundary point k = (0, 0.5, 0)", "distance_to_the_next_valence_band_eV": 0.0}, "ground_state": {"method": "r²SCAN", "program": "dft", "energy_above_hull_meV_per_atom": 16, "magnetic_order": "none"}, "notes_on_the_results": {"notes": ["Two bands meet at the conduction bottom.", "Two bands meet at the valence top.", "The remaining notes are on the crystal's structure and ground state.", "The crystal lies 16 meV per atom above another structure of this formula, one from the Materials Project in space group P2/c."], "on_the_method": {"known_error": "We have no test on bands as narrow as its electrons' and holes', whose masses depend strongly on the functional, and whose real carriers often hop as small polarons."}}, "run_times": {"this_property": ["r²SCAN single point with band energies, 5 runs (36 atoms, 24 k-points): from 22 s (bands at 28 k-points) to 2.1 min (bands at 320 k-points) on 16 vCPUs (AMD EPYC), summing to 6.8 min.", "BoltzTraP2, band interpolation and Boltzmann transport (36 atoms, 20 bands, 256 irreducible k-points): 8 s on 4 vCPUs (AMD EPYC).", "Together these used 1.8 vCPU-hours."]}}